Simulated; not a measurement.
{"material": "amorphous Al₁O₀.₃₃N₀.₇₈ on Si", "family": "amorphous insulators on silicon, germanium and other cubic channels", "design": {"channel": "Si", "host": "Al", "guest": null, "share": 0.3, "nitrogen": 0.7}, "what": "one periodic stack of amorphous Al₁O₀.₃₃N₀.₇₈ and Si(001), with two interfaces", "formula": "Al74N66O28Si88", "method": "A stack is periodic, with two abrupt interfaces on Si(001), and has no native oxide, interlayer, hydrogen or fixed charge. The insulator has just enough extra anions to take the electrons of the faces' cut bonds. The insulator was melted and quenched between the faces by the learned potential PET-MAD, with every mass set to 25 u, under restraints that keep the channel whole, its back bonds free of anions, the anions apart and the film unpolarised. Then r²SCAN relaxed it for up to about eight steps at one k-point, with the channel's inner planes held, and lined up the two sides by the potentials at their atoms. The insulator's edges are medians over 6 cells of the glass alone, which PET-MAD quenched and r²SCAN relaxed. They are from PBE0 with 1/ε∞ of exact exchange, in one snapshot of PET-MAD's zero-point and 300 K vibrations. The channel's edges are HSE06's at r²SCAN's lattice, with the valence edge raised as spin–orbit coupling raises r²SCAN's. The code is our DFT code, but for the channel's lattice and spin–orbit shift and the glass's ε∞, which are VASP's.", "check_against_measurements": {"summary": "This method failed its check, against internal photoemission from one group on 12 channels and photoemission from seven groups on silicon. Between channels, a change in the insulator's conduction edge over the channel's valence edge was 0.68 eV off (root mean square), where 0.5 was allowed and predicting no change gives 0.70. A change of insulator was 0.69 eV off for electrons, against 0.64, and 0.87 for holes, against 0.92. Without silica, both were about twice as far off as predicting no change. Against internal photoemission, the conduction edges of insulators other than silica lay 0.5 eV too low on silicon, on average, and 0.5 eV too high on germanium. Barriers for holes were 0.7 eV too high on average, and Al₂O₃'s and HfO₂'s on silicon 0.9 to 2.3 eV too high. Nine of the alloy channels weren't compared, SiGe among them. The channel's gap, which the barrier for electrons subtracts, is unchecked, as are the density, the permittivity and the bonds.", "properties": {}}, "caveats": ["The potential feels no long-range field, and it sets where the ions near the interface end up, and so the interface's dipole. Melting eight pairs again in r²SCAN moved their mean barriers by up to 0.7 eV, and the standard errors leave that out.", "A stack has a gap if r²SCAN gives it over 0.3 eV at its one k-point. The others are averaged in, and the mean is unsound if they are the majority.", "By our own rule, a cell is partly crystallised if its cations' strongest Bragg peak is over half a perfect crystal's. Glassy ones have 0.15 to 0.4 of it, and some lie between.", "The hybrid's gaps of these glasses can miss those of real films by about 2 eV either way. Silica's is 9.9 eV against a measured 8.9 (Afanas'ev and Stesmans, 2000)."], "why_null": "On silicon, melts by this potential put the conduction edges of Al₂O₃, AlN and ZrO₂ 0.9 to 1.7 eV below those from internal photoemission, so such melts' barriers are left null where the cations are mostly Al or mostly Zr.", "against_photoemission": "This very pair wasn't compared. In the check's AlN on Si, the insulator's conduction edge over the channel's valence edge is 1.70 eV below one group's measured value, and the barrier for holes is 0.53 eV below what follows from that group's gap of the insulator. Nitrogen moves the valence edge, and this design may miss by another amount.", "this_stack": {"electron_barrier_ev": null, "hole_barrier_ev": null, "r2scan_gap_at_one_k_point_ev": 1.134}, "mean_of_all_stacks": {"electron_barrier_ev": null, "hole_barrier_ev": null, "percent_with_a_gap": 60.0}, "partly_crystallised": false, "strongest_bragg_peak_of_the_cations": 0.3, "mean_atom_of_the_channel_faces": {"bonds_to_insulator_anions": 2.0, "bonds_to_insulator_cations": 0.375, "bonds_along_the_face": 0.0, "share_with_under_four_bonds": 0.0}, "largest_force_left_ev_angstrom": 0.07, "quench_ps": 13.8, "structure_from_learned_potential": {"lattice_angstrom": [[10.88, 0.0, 0.0], [0.0, 10.88, 0.0], [0.0, 0.0, 31.946]], "sites_fractional": [["Si", 0.0255, 0.0071, 0.4232], ["Si", 0.2151, 0.2334, 0.4307], ["Si", 0.0394, 0.5185, 0.4301], ["Si", 0.2533, 0.7371, 0.4249], ["Si", 0.4995, 0.0454, 0.429], ["Si", 0.7129, 0.2504, 0.4199], ["Si", 0.5355, 0.5337, 0.421], ["Si", 0.7601, 0.7172, 0.4269], ["Si", 0.1238, 0.3725, 0.384], ["Si", 0.3636, 0.1395, 0.3844], ["Si", 0.1352, 0.871, 0.3821], ["Si", 0.3815, 0.6271, 0.3809], ["Si", 0.6217, 0.3873, 0.376], ["Si", 0.8713, 0.126, 0.3858], ["Si", 0.6286, 0.8779, 0.3908], ["Si", 0.8924, 0.6143, 0.3834], ["Si", 0.9967, 0.2495, 0.3418], ["Si", 0.253, 0.0032, 0.3408], ["Si", 0.0034, 0.7506, 0.3407], ["Si", 0.2516, 0.498, 0.3414], ["Si", 0.4959, 0.2514, 0.3396], ["Si", 0.748, 0.999, 0.3433], ["Si", 0.5077, 0.7573, 0.3422], ["Si", 0.7591, 0.5045, 0.3387], ["Si", 0.125, 0.125, 0.298], ["Si", 0.375, 0.375, 0.298], ["Si", 0.125, 0.625, 0.298], ["Si", 0.375, 0.875, 0.298], ["Si", 0.625, 0.125, 0.298], ["Si", 0.875, 0.375, 0.298], ["Si", 0.625, 0.625, 0.298], ["Si", 0.875, 0.875, 0.298], ["Si", 0.0, 0.0, 0.2554], ["Si", 0.25, 0.25, 0.2554], ["Si", 0.0, 0.5, 0.2554], ["Si", 0.25, 0.75, 0.2554], ["Si", 0.5, 0.0, 0.2554], ["Si", 0.75, 0.25, 0.2554], ["Si", 0.5, 0.5, 0.2554], ["Si", 0.75, 0.75, 0.2554], ["Si", 0.125, 0.375, 0.2129], ["Si", 0.375, 0.125, 0.2129], ["Si", 0.125, 0.875, 0.2129], ["Si", 0.375, 0.625, 0.2129], ["Si", 0.625, 0.375, 0.2129], ["Si", 0.875, 0.125, 0.2129], ["Si", 0.625, 0.875, 0.2129], ["Si", 0.875, 0.625, 0.2129], ["Si", 0.0, 0.25, 0.1703], ["Si", 0.25, 0.0, 0.1703], ["Si", 0.0, 0.75, 0.1703], ["Si", 0.25, 0.5, 0.1703], ["Si", 0.5, 0.25, 0.1703], ["Si", 0.75, 0.0, 0.1703], ["Si", 0.5, 0.75, 0.1703], ["Si", 0.75, 0.5, 0.1703], ["Si", 0.125, 0.125, 0.1277], ["Si", 0.375, 0.375, 0.1277], ["Si", 0.125, 0.625, 0.1277], ["Si", 0.375, 0.875, 0.1277], ["Si", 0.625, 0.125, 0.1277], ["Si", 0.875, 0.375, 0.1277], ["Si", 0.625, 0.625, 0.1277], ["Si", 0.875, 0.875, 0.1277], ["Si", 0.9954, 0.0083, 0.0839], ["Si", 0.2419, 0.2568, 0.085], ["Si", 0.9983, 0.5084, 0.0773], ["Si", 0.2385, 0.751, 0.081], ["Si", 0.5, 0.9991, 0.0876], ["Si", 0.7454, 0.2552, 0.0888], ["Si", 0.4996, 0.4998, 0.0837], ["Si", 0.7536, 0.745, 0.0836], ["Si", 0.1205, 0.3651, 0.0342], ["Si", 0.3754, 0.1294, 0.049], ["Si", 0.1101, 0.8899, 0.037], ["Si", 0.3655, 0.6117, 0.0396], ["Si", 0.632, 0.373, 0.0434], ["Si", 0.8603, 0.1375, 0.0448], ["Si", 0.6237, 0.8739, 0.046], ["Si", 0.8647, 0.6382, 0.0302], ["Si", 0.9514, 0.2699, 0.994], ["Si", 0.2704, 0.0072, 0.0019], ["Si", 0.948, 0.8227, 0.987], ["Si", 0.2856, 0.4401, 0.9911], ["Si", 0.5191, 0.2242, 0.006], ["Si", 0.7279, 0.0164, 0.004], ["Si", 0.4691, 0.7771, 0.0069], ["Si", 0.7539, 0.4718, 0.9916], ["Al", 0.8926, 0.3408, 0.5044], ["N", 0.7799, 0.6183, 0.8046], ["Al", 0.0163, 0.1025, 0.6583], ["O", 0.0476, 0.8402, 0.597], ["Al", 0.3883, 0.9967, 0.7077], ["N", 0.2446, 0.3009, 0.4775], ["O", 0.6573, 0.5449, 0.5279], ["Al", 0.2206, 0.6477, 0.4939], ["Al", 0.6091, 0.0881, 0.9205], ["N", 0.5694, 0.9358, 0.609], ["N", 0.086, 0.7247, 0.6938], ["N", 0.249, 0.4472, 0.8423], ["Al", 0.0489, 0.8067, 0.8066], ["Al", 0.4079, 0.5318, 0.8506], ["O", 0.9867, 0.1648, 0.9573], ["N", 0.998, 0.4058, 0.8057], ["N", 0.5882, 0.8223, 0.5198], ["Al", 0.4361, 0.8351, 0.6176], ["Al", 0.062, 0.0907, 0.4968], ["Al", 0.2998, 0.2364, 0.6573], ["Al", 0.6609, 0.6806, 0.4986], ["N", 0.0477, 0.0259, 0.8952], ["Al", 0.5163, 0.0907, 0.6211], ["Al", 0.98, 0.9799, 0.5773], ["Al", 0.4647, 0.3808, 0.7848], ["Al", 0.1754, 0.7482, 0.5771], ["N", 0.7548, 0.3162, 0.4677], ["O", 0.7734, 0.9779, 0.4724], ["Al", 0.4807, 0.7171, 0.6895], ["Al", 0.7602, 0.1411, 0.4859], ["N", 0.2847, 0.8072, 0.9143], ["Al", 0.289, 0.4704, 0.7229], ["Al", 0.0529, 0.5606, 0.693], ["N", 0.7611, 0.5502, 0.7094], ["Al", 0.2667, 0.7678, 0.8591], ["N", 0.4018, 0.3237, 0.973], ["Al", 0.7163, 0.394, 0.7217], ["N", 0.6513, 0.4938, 0.9524], ["Al", 0.8713, 0.876, 0.4985], ["Al", 0.1498, 0.5013, 0.7945], ["N", 0.9073, 0.6011, 0.5657], ["Al", 0.884, 0.4147, 0.9097], ["O", 0.8997, 0.1339, 0.8336], ["N", 0.3927, 0.1273, 0.5735], ["O", 0.7558, 0.3953, 0.8713], ["N", 0.1912, 0.8852, 0.8255], ["Al", 0.0526, 0.5038, 0.5987], ["N", 0.5458, 0.4383, 0.8317], ["Al", 0.9916, 0.3418, 0.751], ["N", 0.3233, 0.3098, 0.7085], ["Al", 0.2516, 0.2033, 0.7499], ["N", 0.2419, 0.0305, 0.7373], ["Al", 0.5827, 0.3974, 0.6317], ["Al", 0.6345, 0.3921, 0.5036], ["Al", 0.8572, 0.9537, 0.7447], ["O", 0.7652, 0.0709, 0.8996], ["Al", 0.6105, 0.9102, 0.7693], ["Al", 0.7767, 0.7578, 0.8413], ["O", 0.1507, 0.642, 0.8785], ["N", 0.8319, 0.7212, 0.4803], ["Al", 0.7679, 0.5036, 0.5686], ["O", 0.2757, 0.5073, 0.514], ["Al", 0.7354, 0.6681, 0.7477], ["O", 0.3301, 0.5995, 0.6871], ["Al", 0.9033, 0.0357, 0.9293], ["N", 0.7151, 0.0294, 0.749], ["N", 0.1977, 0.6018, 0.6024], ["Al", 0.5885, 0.6263, 0.9257], ["O", 0.101, 0.7063, 0.5258], ["O", 0.2591, 0.2356, 0.8942], ["Al", 0.0756, 0.0363, 0.7401], ["Al", 0.4993, 0.1413, 0.7908], ["N", 0.5296, 0.243, 0.9063], ["O", 0.8377, 0.7946, 0.7308], ["O", 0.9384, 0.7889, 0.8514], ["Al", 0.5162, 0.4, 0.9351], ["N", 0.3175, 0.8562, 0.568], ["N", 0.6838, 0.8912, 0.8248], ["O", 0.3033, 0.7715, 0.7535], ["O", 0.9212, 0.1748, 0.5019], ["N", 0.6179, 0.1411, 0.4434], ["N", 0.2439, 0.0709, 0.9515], ["O", 0.8536, 0.7354, 0.6445], ["O", 0.4998, 0.451, 0.4629], ["Al", 0.6188, 0.958, 0.4867], ["Al", 0.4444, 0.2913, 0.5795], ["N", 0.4358, 0.1258, 0.6708], ["Al", 0.4882, 0.1362, 0.5225], ["Al", 0.1453, 0.3993, 0.5123], ["Al", 0.4229, 0.8825, 0.9367], ["N", 0.375, 0.8508, 0.6753], ["Al", 0.6173, 0.2989, 0.859], ["N", 0.3767, 0.5187, 0.7685], ["Al", 0.3412, 0.6481, 0.935], ["Al", 0.1567, 0.4728, 0.8915], ["N", 0.8441, 0.8889, 0.5573], ["N", 0.1233, 0.1139, 0.4442], ["N", 0.0277, 0.7977, 0.9417], ["Al", 0.9588, 0.6244, 0.5108], ["Al", 0.2653, 0.0215, 0.5707], ["N", 0.6167, 0.1148, 0.9788], ["Al", 0.9294, 0.5531, 0.8209], ["O", 0.2286, 0.5129, 0.9467], ["N", 0.5975, 0.2405, 0.6077], ["Al", 0.6689, 0.9224, 0.5645], ["N", 0.9712, 0.4944, 0.6488], ["N", 0.3581, 0.2393, 0.7961], ["N", 0.5698, 0.2741, 0.7534], ["N", 0.1576, 0.171, 0.6367], ["N", 0.8399, 0.9395, 0.973], ["Al", 0.903, 0.7533, 0.5922], ["N", 0.5682, 0.7365, 0.7427], ["N", 1.0, 0.4699, 0.4832], ["N", 0.4904, 0.7283, 0.956], ["N", 0.7772, 0.3485, 0.5472], ["O", 0.002, 0.9463, 0.4742], ["Al", 0.5566, 0.8257, 0.8619], ["N", 0.6359, 0.6333, 0.4433], ["O", 0.5964, 0.3706, 0.6837], ["N", 0.5226, 0.9553, 0.8988], ["N", 0.1114, 0.0664, 0.5509], ["N", 0.4062, 0.402, 0.6203], ["O", 0.7026, 0.5064, 0.6192], ["O", 0.0579, 0.6433, 0.7994], ["Al", 0.0053, 0.704, 0.8956], ["Al", 0.9458, 0.808, 0.687], ["Al", 0.68, 0.5362, 0.8455], ["O", 0.9253, 0.5625, 0.8825], ["O", 0.9385, 0.113, 0.608], ["N", 0.6629, 0.6852, 0.8779], ["N", 0.4529, 0.0092, 0.4829], ["Al", 0.0485, 0.0348, 0.8357], ["Al", 0.9907, 0.2741, 0.8413], ["Al", 0.7511, 0.0533, 0.8426], ["Al", 0.3417, 0.5611, 0.6281], ["N", 0.8338, 0.2924, 0.7406], ["N", 0.4428, 0.5353, 0.907], ["Al", 0.1525, 0.9159, 0.9258], ["Al", 0.8201, 0.5662, 0.6571], ["N", 0.1455, 0.6282, 0.442], ["N", 0.3227, 0.7648, 0.4731], ["N", 0.1203, 0.4665, 0.7349], ["Al", 0.1129, 0.1764, 0.9181], ["Al", 0.2451, 0.7546, 0.7008], ["Al", 0.2585, 0.2739, 0.8404], ["Al", 0.3777, 0.3916, 0.4923], ["N", 0.6436, 0.1688, 0.8229], ["Al", 0.7227, 0.1895, 0.7664], ["N", 0.3814, 0.9015, 0.9925], ["Al", 0.4085, 0.853, 0.5114], ["Al", 0.3697, 0.1946, 0.9309], ["N", 0.66, 0.0875, 0.5333], ["N", 0.9919, 0.9538, 0.7824], ["N", 0.493, 0.3092, 0.5244], ["N", 0.0348, 0.3365, 0.8948], ["Al", 0.7131, 0.2132, 0.5701], ["Al", 0.2974, 0.9211, 0.7802], ["Al", 0.079, 0.2115, 0.587], ["N", 0.4178, 0.7138, 0.8351], ["N", 0.97, 0.9861, 0.6954], ["Al", 0.491, 0.2605, 0.7038], ["O", 0.0846, 0.2053, 0.7421], ["O", 0.1259, 0.1824, 0.8272], ["N", 0.8698, 0.3841, 0.9678], ["Al", 0.4269, 0.6797, 0.7768], ["N", 0.4579, 0.9866, 0.7679], ["N", 0.0712, 0.3604, 0.5618], ["O", 0.4722, 0.6747, 0.631]]}, "structure_after_r2scan": {"lattice_angstrom": [[10.88, 0.0, 0.0], [0.0, 10.88, 0.0], [0.0, 0.0, 31.946]], "sites_fractional": [["Si", 0.0289, 0.0062, 0.4234], ["Si", 0.2217, 0.2304, 0.4312], ["Si", 0.0423, 0.5155, 0.4305], ["Si", 0.2549, 0.7344, 0.4257], ["Si", 0.5034, 0.0405, 0.4297], ["Si", 0.7147, 0.2474, 0.4204], ["Si", 0.5381, 0.5314, 0.4222], ["Si", 0.7633, 0.7146, 0.4274], ["Si", 0.128, 0.3695, 0.3851], ["Si", 0.368, 0.1354, 0.3849], ["Si", 0.137, 0.8688, 0.383], ["Si", 0.383, 0.6244, 0.3822], ["Si", 0.6239, 0.3859, 0.3767], ["Si", 0.8735, 0.1242, 0.3866], ["Si", 0.6336, 0.8747, 0.3917], ["Si", 0.8951, 0.6123, 0.3841], ["Si", 0.9982, 0.2494, 0.342], ["Si", 0.2527, 0.0025, 0.3407], ["Si", 0.0043, 0.7501, 0.3408], ["Si", 0.2519, 0.4979, 0.3414], ["Si", 0.4967, 0.2515, 0.3397], ["Si", 0.7489, 0.9994, 0.3432], ["Si", 0.5079, 0.7555, 0.3426], ["Si", 0.7596, 0.5046, 0.3388], ["Si", 0.125, 0.125, 0.298], ["Si", 0.375, 0.375, 0.298], ["Si", 0.125, 0.625, 0.298], ["Si", 0.375, 0.875, 0.298], ["Si", 0.625, 0.125, 0.298], ["Si", 0.875, 0.375, 0.298], ["Si", 0.625, 0.625, 0.298], ["Si", 0.875, 0.875, 0.298], ["Si", 0.0, 0.0, 0.2554], ["Si", 0.25, 0.25, 0.2554], ["Si", 0.0, 0.5, 0.2554], ["Si", 0.25, 0.75, 0.2554], ["Si", 0.5, 0.0, 0.2554], ["Si", 0.75, 0.25, 0.2554], ["Si", 0.5, 0.5, 0.2554], ["Si", 0.75, 0.75, 0.2554], ["Si", 0.125, 0.375, 0.2129], ["Si", 0.375, 0.125, 0.2129], ["Si", 0.125, 0.875, 0.2129], ["Si", 0.375, 0.625, 0.2129], ["Si", 0.625, 0.375, 0.2129], ["Si", 0.875, 0.125, 0.2129], ["Si", 0.625, 0.875, 0.2129], ["Si", 0.875, 0.625, 0.2129], ["Si", 0.0, 0.25, 0.1703], ["Si", 0.25, 0.0, 0.1703], ["Si", 0.0, 0.75, 0.1703], ["Si", 0.25, 0.5, 0.1703], ["Si", 0.5, 0.25, 0.1703], ["Si", 0.75, 0.0, 0.1703], ["Si", 0.5, 0.75, 0.1703], ["Si", 0.75, 0.5, 0.1703], ["Si", 0.125, 0.125, 0.1277], ["Si", 0.375, 0.375, 0.1277], ["Si", 0.125, 0.625, 0.1277], ["Si", 0.375, 0.875, 0.1277], ["Si", 0.625, 0.125, 0.1277], ["Si", 0.875, 0.375, 0.1277], ["Si", 0.625, 0.625, 0.1277], ["Si", 0.875, 0.875, 0.1277], ["Si", 0.9965, 0.0069, 0.0843], ["Si", 0.2438, 0.2554, 0.0855], ["Si", 0.9991, 0.5064, 0.0778], ["Si", 0.2385, 0.7495, 0.0812], ["Si", 0.5016, 0.9967, 0.0882], ["Si", 0.7462, 0.2542, 0.0892], ["Si", 0.4997, 0.4987, 0.084], ["Si", 0.7545, 0.7438, 0.0842], ["Si", 0.1204, 0.3612, 0.0347], ["Si", 0.3767, 0.1269, 0.0498], ["Si", 0.1114, 0.8879, 0.037], ["Si", 0.3644, 0.6088, 0.0397], ["Si", 0.6326, 0.3719, 0.0439], ["Si", 0.8606, 0.1352, 0.0456], ["Si", 0.6233, 0.8692, 0.0465], ["Si", 0.8657, 0.6355, 0.0306], ["Si", 0.9526, 0.2654, 0.995], ["Si", 0.274, 0.0038, 0.003], ["Si", 0.9501, 0.8179, 0.9885], ["Si", 0.2857, 0.435, 0.9922], ["Si", 0.5217, 0.2202, 0.0077], ["Si", 0.7291, 0.0119, 0.0057], ["Si", 0.4699, 0.7726, 0.0075], ["Si", 0.7552, 0.4689, 0.9927], ["Al", 0.8938, 0.3371, 0.5031], ["N", 0.7822, 0.6116, 0.8055], ["Al", 0.0261, 0.0948, 0.6584], ["O", 0.0556, 0.838, 0.5979], ["Al", 0.3945, 0.9909, 0.7085], ["N", 0.25, 0.295, 0.4791], ["O", 0.6629, 0.5421, 0.5296], ["Al", 0.2251, 0.6428, 0.4946], ["Al", 0.6093, 0.0818, 0.9217], ["N", 0.5774, 0.9306, 0.61], ["N", 0.0929, 0.7188, 0.6966], ["N", 0.2516, 0.4419, 0.8427], ["Al", 0.0523, 0.8012, 0.8069], ["Al", 0.4111, 0.5255, 0.8513], ["O", 0.9877, 0.1609, 0.9581], ["N", 0.0008, 0.3999, 0.8069], ["N", 0.5939, 0.8192, 0.5209], ["Al", 0.4438, 0.8296, 0.6179], ["Al", 0.0688, 0.0896, 0.4968], ["Al", 0.3079, 0.2335, 0.6582], ["Al", 0.6671, 0.6772, 0.4996], ["N", 0.0508, 0.0203, 0.8966], ["Al", 0.5232, 0.0856, 0.6215], ["Al", 0.988, 0.9764, 0.5768], ["Al", 0.4711, 0.3726, 0.7858], ["Al", 0.183, 0.7441, 0.578], ["N", 0.756, 0.3122, 0.4686], ["O", 0.7772, 0.9728, 0.4729], ["Al", 0.4878, 0.7118, 0.6901], ["Al", 0.7649, 0.1356, 0.4854], ["N", 0.2857, 0.8014, 0.9155], ["Al", 0.2975, 0.465, 0.7246], ["Al", 0.0621, 0.5546, 0.6942], ["N", 0.7708, 0.5451, 0.7102], ["Al", 0.27, 0.7615, 0.86], ["N", 0.4025, 0.3208, 0.9746], ["Al", 0.726, 0.3893, 0.7219], ["N", 0.6509, 0.4898, 0.9538], ["Al", 0.8772, 0.8725, 0.4983], ["Al", 0.1508, 0.4948, 0.7957], ["N", 0.9146, 0.5976, 0.5671], ["Al", 0.8867, 0.4095, 0.9109], ["O", 0.9027, 0.127, 0.8354], ["N", 0.4009, 0.1224, 0.5747], ["O", 0.7586, 0.3896, 0.8728], ["N", 0.195, 0.8791, 0.8264], ["Al", 0.0604, 0.5, 0.5996], ["N", 0.549, 0.4307, 0.8334], ["Al", 0.9969, 0.3351, 0.7522], ["N", 0.3311, 0.304, 0.7102], ["Al", 0.2585, 0.1974, 0.7509], ["N", 0.2484, 0.0244, 0.7385], ["Al", 0.5907, 0.3915, 0.633], ["Al", 0.6373, 0.3917, 0.5034], ["Al", 0.8638, 0.9492, 0.745], ["O", 0.7665, 0.0621, 0.9013], ["Al", 0.6165, 0.9038, 0.7701], ["Al", 0.7795, 0.7511, 0.8419], ["O", 0.1536, 0.6356, 0.8797], ["N", 0.8367, 0.7166, 0.4814], ["Al", 0.7753, 0.4996, 0.5694], ["O", 0.2801, 0.5029, 0.5152], ["Al", 0.7422, 0.6632, 0.7481], ["O", 0.3375, 0.5943, 0.6886], ["Al", 0.9061, 0.0289, 0.9306], ["N", 0.7209, 0.0231, 0.75], ["N", 0.2049, 0.5995, 0.6049], ["Al", 0.5893, 0.6215, 0.9263], ["O", 0.1072, 0.6996, 0.5278], ["O", 0.261, 0.2332, 0.8956], ["Al", 0.0821, 0.0315, 0.7412], ["Al", 0.5039, 0.1339, 0.7919], ["N", 0.531, 0.238, 0.908], ["O", 0.8454, 0.7894, 0.7319], ["O", 0.9411, 0.7824, 0.8518], ["Al", 0.5169, 0.3957, 0.9362], ["N", 0.325, 0.8516, 0.5695], ["N", 0.6871, 0.8851, 0.826], ["O", 0.3102, 0.7654, 0.7544], ["O", 0.9258, 0.1716, 0.5024], ["N", 0.6195, 0.1389, 0.4448], ["N", 0.2468, 0.0681, 0.9527], ["O", 0.8624, 0.7316, 0.6454], ["O", 0.5046, 0.4499, 0.465], ["Al", 0.6227, 0.952, 0.486], ["Al", 0.4506, 0.2865, 0.5808], ["N", 0.4431, 0.1205, 0.6718], ["Al", 0.4942, 0.133, 0.5223], ["Al", 0.1494, 0.3948, 0.5128], ["Al", 0.4241, 0.8772, 0.9375], ["N", 0.3819, 0.8453, 0.6761], ["Al", 0.6201, 0.2922, 0.8607], ["N", 0.3888, 0.5124, 0.7693], ["Al", 0.3427, 0.6422, 0.936], ["Al", 0.1592, 0.4664, 0.8923], ["N", 0.851, 0.8854, 0.5579], ["N", 0.1264, 0.1129, 0.4442], ["N", 0.0279, 0.7928, 0.9425], ["Al", 0.9637, 0.6204, 0.5112], ["Al", 0.274, 0.0166, 0.5701], ["N", 0.617, 0.1098, 0.9803], ["Al", 0.9318, 0.5472, 0.8221], ["O", 0.2303, 0.5059, 0.9472], ["N", 0.6041, 0.2362, 0.6088], ["Al", 0.6752, 0.9202, 0.5646], ["N", 0.98, 0.4893, 0.6503], ["N", 0.3626, 0.2321, 0.7979], ["N", 0.5736, 0.2632, 0.755], ["N", 0.1649, 0.1688, 0.6382], ["N", 0.8428, 0.9357, 0.9752], ["Al", 0.9106, 0.7507, 0.5927], ["N", 0.5752, 0.7322, 0.7436], ["N", 0.0032, 0.4651, 0.4843], ["N", 0.4921, 0.7239, 0.9566], ["N", 0.7856, 0.3461, 0.548], ["O", 0.0075, 0.9442, 0.4747], ["Al", 0.5598, 0.819, 0.8627], ["N", 0.6395, 0.6309, 0.4446], ["O", 0.6046, 0.3643, 0.6852], ["N", 0.5244, 0.9485, 0.8996], ["N", 0.1199, 0.064, 0.5513], ["N", 0.4127, 0.3944, 0.6231], ["O", 0.7107, 0.5005, 0.6204], ["O", 0.0606, 0.6373, 0.8006], ["Al", 0.0078, 0.6981, 0.8964], ["Al", 0.9539, 0.8034, 0.6879], ["Al", 0.6828, 0.5295, 0.8466], ["O", 0.9277, 0.5567, 0.8836], ["O", 0.9484, 0.1067, 0.6088], ["N", 0.6653, 0.679, 0.8785], ["N", 0.4572, 0.0045, 0.484], ["Al", 0.0524, 0.0281, 0.837], ["Al", 0.9932, 0.2673, 0.8425], ["Al", 0.7542, 0.0466, 0.8442], ["Al", 0.3492, 0.5553, 0.6294], ["N", 0.8384, 0.2867, 0.7427], ["N", 0.4441, 0.5303, 0.9078], ["Al", 0.1544, 0.9104, 0.9275], ["Al", 0.8288, 0.562, 0.6576], ["N", 0.1468, 0.6262, 0.4437], ["N", 0.3261, 0.7606, 0.4742], ["N", 0.1278, 0.4602, 0.7367], ["Al", 0.1153, 0.1714, 0.9192], ["Al", 0.2526, 0.7494, 0.7016], ["Al", 0.2615, 0.2684, 0.8416], ["Al", 0.3822, 0.3871, 0.4935], ["N", 0.6472, 0.1625, 0.8245], ["Al", 0.7267, 0.183, 0.7676], ["N", 0.3841, 0.8979, 0.9935], ["Al", 0.4148, 0.8477, 0.5114], ["Al", 0.3698, 0.1917, 0.9327], ["N", 0.6657, 0.0841, 0.534], ["N", 0.9973, 0.9495, 0.7834], ["N", 0.4993, 0.3061, 0.5259], ["N", 0.0374, 0.331, 0.896], ["Al", 0.7153, 0.2127, 0.5692], ["Al", 0.3026, 0.9146, 0.7813], ["Al", 0.0876, 0.2077, 0.5878], ["N", 0.4214, 0.7071, 0.8359], ["N", 0.9777, 0.9809, 0.6965], ["Al", 0.4984, 0.254, 0.7048], ["O", 0.0911, 0.1999, 0.7439], ["O", 0.129, 0.1763, 0.8291], ["N", 0.8714, 0.3805, 0.9692], ["Al", 0.4338, 0.6741, 0.7776], ["N", 0.4634, 0.9793, 0.7691], ["N", 0.0833, 0.3581, 0.564], ["O", 0.4795, 0.669, 0.6323]]}, "definitions": "The barrier for holes is the channel's valence edge less the insulator's, and that for electrons is the insulator's conduction edge less the channel's. By our own rule, the glass's valence edge passes over one filled level for every 20 anions, which in oxides usually puts it 0.2 to 0.7 eV under the highest, and with nitrogen can put it further. Its conduction edge passes over up to as many empty levels that are spread over fewer than ten atoms.", "run_times": ["r²SCAN and HSE06 on the channel's crystal in our DFT code (8 atoms): 26 s on 16 vCPUs (Intel Xeon).", "melt, quench and vibrations of the glass with PET-MAD, 6 runs (135 atoms): 2,981 to 3,969 s each on 4 vCPUs (AMD EPYC).", "r²SCAN relaxation of the glass in our DFT code, 6 runs (135 atoms): 101 to 313 s each on 16 vCPUs (AMD EPYC, Intel Xeon).", "levels of the glass in our DFT code, once with HSE06 and twice with dielectric-dependent PBE0, 6 runs (135 atoms): 125 to 267 s each on 16 vCPUs (AMD EPYC).", "melt and quench of the insulator on the channel with PET-MAD, 10 runs (256 atoms): 643 to 3,160 s each on 16 vCPUs (AMD EPYC, Intel Xeon).", "r²SCAN relaxation of the stack in our DFT code, 10 runs (256 atoms): 83 to 354 s each on 16 vCPUs (AMD EPYC, Intel Xeon)."]}